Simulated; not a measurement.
{"formula": "HfTaW4", "space_group": "F-43m", "property": "plasma frequency and Fermi velocity", "method": {"name": "r²SCAN", "program": "The DFT code and BoltzTraP2 26.3.1", "known_error": "In our tests on 28 metals, its plasma frequencies missed the measured ones by 13% in the median and were mostly too high, most of all in the magnets Fe and FeSn, at 1.7 and 2.6 times the measured."}, "notes": ["BoltzTraP2 interpolated the bands from 73 irreducible k-points. The sums over the Fermi surface are at 300 K, without spin–orbit coupling. The plasma frequency is Drude's, unscreened. All electrons are taken to have one mean free path λ, which isn't calculated. Correlations that make electrons heavier are left out."], "values": {"plasma_frequency_eV": 5.07, "rms_fermi_velocity_1e5_m_per_s": 6.5, "resistivity_times_mean_free_path_1e-16_ohm_m2": 12.9}, "structure": {"cell": {"a": 7.517}, "sites": [["Hf", "4a", 0, 0, 0], ["Ta", "4c", 0.25, 0.25, 0.25], ["W", "16e", 0.6249, 0.6249, 0.6249]], "relaxed_in": "r²SCAN", "starting_structure": "a calculated one from the Alexandria database"}, "ground_state": {"method": "r²SCAN", "program": "dft", "energy_above_hull_meV_per_atom": 71, "magnetic_order": "none"}, "notes_on_the_results": {"notes": ["On their own k-mesh, these sums have 0.41 states per eV and atom at the Fermi level."]}, "run_times": {"this_property": ["r²SCAN single point with band energies, 3 runs (6 atoms, 432 k-points): from 11 s (bands at 35 k-points) to 33 s (bands at 320 k-points) on 4 vCPUs (AMD EPYC), summing to 55 s.", "BoltzTraP2, band interpolation and Boltzmann transport, 2 runs (6 atoms, 3 bands): 9 s (35 irreducible k-points) and 13 s (73 irreducible k-points) on 4 vCPUs.", "Together these used 5.1 vCPU-minutes."]}}